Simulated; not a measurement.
{"formula": "MgTiIrAl", "space_group": "F-43m", "property": "point defect", "of": {"defect": "Si on Al's site"}, "method": {"name": "DD-RSH-CAM supercell at one k-point, with the atoms held where r²SCAN left them after a search in PBEsol, and corrected for its size", "program": "VASP 6.6.1, with our DFT code for the band gap and the permittivities, and pydefect 0.10.1 for the correction", "known_error": "Seventeen donors' levels were 0.19 eV from measured ones on average, but the six deeper than 0.1 eV were 0.4 off and the worst 1.7."}, "notes": ["Charges from +1 to −1 were calculated, in a supercell of 52 atoms whose images lie 9.8 Å apart. There, at one mean-value k-point, away from Γ, VASP relaxed ten defect structures with PBEsol, and then, with r²SCAN, the best at each charge that the defect held. A relaxation stops, often at its first step in the second functional, once it is predicted to gain under 4 meV more in the first or 8 meV in the second, and that gain is counted. One that runs out of steps may have up to 50 meV left. The size correction (after Kumagai and Oba) uses a static permittivity of 36.", "Only the nearest neighbours are listed, so longer bonds may be left out.", "The remaining notes are on the crystal's structure and ground state.", "In an intermetallic compound, boride, carbide or silicide of a transition metal, the gap in r²SCAN can be too wide as well as too narrow."], "caution": "Some of these results are doubtful; see the notes after them.", "values": {"host_band_gap_eV": 1.44, "stable_charges": [1, 0], "transition_levels": [{"charges": "+1/0", "above_valence_band_eV": null, "below_conduction_band_eV": null}]}, "structure": {"cell": {"a": 6.215}, "sites": [["Mg", "4a", 0, 0, 0], ["Ti", "4c", 0.25, 0.25, 0.25], ["Ir", "4b", 0.5, 0.5, 0.5], ["Al", "4d", 0.75, 0.75, 0.75]], "relaxed_in": "r²SCAN", "starting_structure": "a calculated one from the Open Quantum Materials Database"}, "ground_state": {"method": "r²SCAN", "program": "our DFT code", "energy_above_hull_meV_per_atom": 7, "magnetic_order": "none"}, "notes_on_the_results": {"notes": ["VASP then ran DD-RSH-CAM on two of the defect's structures and on the perfect cell, with the atoms held. Those are the states that were stable in r²SCAN or might become so, and the hybrid hasn't tested any other charge. The valence-band top is the perfect cell's highest level, moved by r²SCAN's step from its k-point to the true top, and the gap of 1.4 eV is DD-RSH-CAM's by our DFT code. These values leave out spin–orbit coupling, which narrows the ground state's gap by 0.07 eV. DD-RSH-CAM's share of exact exchange falls from 100% at short range to 5% at long range, which is the inverse of the crystal's electronic permittivity, and is half way between at 0.3 Å. Where a band edge is made of d levels whose shell isn't full, DD-RSH-CAM's gap can be far too wide: by 1 to 3 eV in the monoxides from MnO to NiO (Liu et al., 2020, J. Phys.: Condens. Matter 32, 015502). In our tests it is 0.7 eV too wide in TiO₂, whose shell is empty, and in LiCoO₂, whose cobalt has no moment, it is 6.5 eV where HSE06 gives 4.2.", "A carrier is widely spread in the hybrid. In so small a cell its exchange with itself and the size correction then make its level too deep, so that isn't settled.", "As the Fermi level rises through the gap, the defect's charge goes from +1 to 0. (+1/0) isn't settled, and came out 1.22 eV above the valence-band top and 0.22 eV below the conduction-band bottom. No negative state was found to be stable in the gap.", "Counting from the valence-band top, the study from r²SCAN's energies, in HSE06's gap of 1.6 eV, has (+1/0) shallow, under 0.01 eV from the conduction-band bottom by a hydrogen-like model.", "At a charge of +1, it has 4 Ir at 2.64 Å, 4 Mg at 2.68 Å and 6 Ti at 3.11 Å, where Al had 4 Mg at 2.69 Å, 4 Ir at 2.69 Å and 6 Ti at 3.11 Å. At a charge of 0, with one unpaired electron and 59% of the atoms' spin on one Ti, it has 4 Ir at 2.62 to 2.65 Å, 4 Mg at 2.68 Å and 6 Ti at 3.11 Å, where Al had 4 Mg at 2.69 Å, 4 Ir at 2.69 Å and 6 Ti at 3.11 Å.", "At a charge of 0, DD-RSH-CAM leaves a force of 1.0 eV/Å, net of any in the perfect cell, on an atom, so that state might gain up to some tenths of an eV by relaxing. At a charge of 0 a carrier has a wide orbital, which in so small a cell gains up to 0.11 eV too much by exchange with itself, so it may be bound that much less.", "At a charge of −1 the extra electrons spread widely from each of the search's usual starting structures that settled in PBEsol, whose conduction band lies too low. So four distorted starting structures were relaxed again at a k-point where that band lies 0.14 eV higher. None gave a settled structure with those electrons localised in the gap. A DX centre isn't ruled out."]}, "run_times": {"this_property": ["Our DFT code, r²SCAN DFPT permittivity and Born charges with their ground state (4 atoms, 7×7×7 k-mesh, further k-points of its own for the field's response): 12 s on 4 vCPUs (AMD EPYC).", "Our DFT code, RPA@r²SCAN dielectric matrix at one q-point with its ground state (4 atoms, 2×2×2 k-mesh, 539 empty bands, 150 eV screening cutoff): 7 s on 4 vCPUs (Intel Xeon).", "Our DFT code, DD-RSH-CAM single point (4 atoms, 6×6×6 k-mesh): 9 s on 16 vCPUs (AMD EPYC).", "Our DFT code, DD-RSH-CAM's screened stand-in single point with band energies (4 atoms, 6×6×6 k-mesh, bands at 2 k-points): 16 s on 16 vCPUs (Intel Xeon).", "Our DFT code, r²SCAN single point (4 atoms, 6×6×6 k-mesh): 4 s on 4 vCPUs (Intel Xeon).", "Our DFT code, HSE06 single point with band energies (4 atoms, 6×6×6 k-mesh, bands at 2 k-points): 13 s on 16 vCPUs (Intel Xeon).", "Our DFT code, r²SCAN single point with band energies (4 atoms, 7×7×7 k-mesh, bands at 4 k-points): 5 s on 4 vCPUs (Intel Xeon).", "Our DFT code, r²SCAN DFPT Γ-point phonons, permittivity and Born charges with their ground state (4 atoms, 7×7×7 k-mesh, further k-points of its own for the field's response): 17 s on 4 vCPUs (Intel Xeon).", "pydefect, finite-size charge corrections, 10 runs: 2 to 3 s each on 4 vCPUs, summing to 21 s.", "Its runs, timed or not, include those on the perfect crystal, and the semilocal search for the defect's structures."]}}